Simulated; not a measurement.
{"formula": "K2Mn2(P2O7)F2", "space_group": "Pbcn", "property": "band gap", "method": {"name": "HSE06, without phonons or spin–orbit coupling", "program": "dft"}, "notes": ["Excitations within a partly filled d shell can absorb light far below this gap.", "Coordinates of k are in the reciprocal axes of the conventional cell.", "The remaining notes are on the crystal's structure and ground state.", "r²SCAN+U can choose the wrong magnetic order, or give one to a crystal that really has none."], "caution": "The crystal's structure or ground state is in some doubt; see the notes after the results.", "values": {"band_gap_eV": 4.89, "gap_type": "indirect", "valence_top_at": "zone-boundary point k = (0.5, 0, 0)", "conduction_bottom_at": "Γ", "least_direct_gap_eV": 4.92, "least_direct_gap_at": "Γ", "sizes_of_the_largest_moments_within_atomic_spheres_μB": {"Mn": 4.24}}, "structure": {"cell": {"a": 6.903, "b": 11.308, "c": 10.636}, "sites": [["K", "8d", -0.0022, 0.3257, 0.0632], ["Mn", "4a", 0, 0, 0], ["Mn", "4c", 0, 0.8339, 0.25], ["P", "8d", 0.2156, 0.4219, 0.7499], ["O", "4c", 0, 0.5184, 0.25], ["O", "8d", 0.1738, 0.014, 0.8272], ["O", "8d", 0.1996, 0.3024, 0.8144], ["O", "8d", 0.2224, 0.0871, 0.1137], ["F", "8d", 0.1221, 0.1551, 0.5721]], "relaxed_in": "r²SCAN+U (U = 1.7 eV on Mn)", "starting_structure": "a measured one from the Crystallography Open Database"}, "ground_state": {"method": "r²SCAN+U", "program": "dft", "energy_above_hull_meV_per_atom": 0, "band_gap_eV": 3.83, "magnetic_order": "antiferromagnetic", "kind_of_order_is_decided_in_this_method": false}, "notes_on_the_results": {"notes": ["The remaining notes are on the crystal's structure and ground state.", "The magnetic order is undecided, since the lowest states are too close to rank with confidence."], "on_the_method": {"known_error": "We have no test on such salts of divalent manganese, and in our tests on ten ionic halides without moments, to which it gave 4 to 6 eV, HSE06 was 1.1 to 2.6 eV narrower than the measured band gap."}}, "run_times": {"this_property": ["HSE06 single point with band energies (60 atoms, 8 k-points, bands at 4 k-points, spin-polarised): 1.7 min on 32 vCPUs (AMD EPYC)."]}}